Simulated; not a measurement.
{"formula": "Al7S10", "space_group": "R32", "property": "refractive index and optical absorption", "method": {"name": "r²SCAN by independent particles, moved to HSE06's gap, without excitons, local fields, phonons or spin–orbit coupling", "program": "dft", "known_error": "In our tests on 54 crystals with direct gaps over 1.2 eV, it missed the refractive index measured below the gap by 3% on average, while Abbe numbers were about a quarter too high, and absorption near the edge was often only half the measured."}, "notes": ["The onsets share the error of HSE06's gap. In our tests on 150 semiconductors to which it gave 1 to 4 eV, HSE06 missed the measured gap by 0.3 eV on average, and was up to about 1 eV too narrow in ionic ones.", "Coordinates of k are in the reciprocal axes of the conventional cell.", "The remaining notes are on the crystal's structure and ground state.", "The gap in r²SCAN is typically 20 to 30% too narrow, by our tests."], "values": {"refractive_index_at_long_wavelengths": 2.13, "electronic_permittivity": 4.53, "refractive_index_at_589_nm": 2.2, "refractive_index_at_589_nm_by_polarisation": {"across c": 2.2, "along c": 2.21}, "birefringence_at_long_wavelengths": 0.01, "birefringence_at_589_nm": 0.012, "abbe_number": 23, "onset_of_direct_absorption_at_1_per_μm_eV": 3.85, "onset_above_band_gap_eV": 0.17, "onset_of_direct_absorption_at_10_per_μm_eV": 4.97, "direct_absorption_at_589_nm_per_μm": 0, "efficiency_of_an_ideal_solar_cell_0.5_μm_thick_by_direct_absorption_percent": 0.2}, "structure": {"cell": {"a": 12.859, "c": 16.184}, "sites": [["Al", "6c", 0, 0, 0.0795], ["Al", "18f", 0.0087, 0.5931, 0.7491], ["Al", "18f", 0.0771, 0.8832, 0.273], ["S", "6c", 0, 0, 0.3213], ["S", "9d", 0.4255, 0, 0], ["S", "9e", 0.8112, 0, 0.5], ["S", "18f", 0.0325, 0.5694, 0.387], ["S", "18f", 0.0694, 0.1884, 0.135]], "relaxed_in": "r²SCAN", "starting_structure": "a guess, made by putting other elements into another crystal's structure, and relaxing or resizing it with learned potentials"}, "ground_state": {"method": "r²SCAN", "program": "dft", "energy_above_hull_meV_per_atom": 10, "magnetic_order": "none"}, "notes_on_the_results": {"notes": ["Every transition is moved up by 0.59 eV, which makes the least direct gap 3.69 eV, as in HSE06. That is also its band gap, to within 0.02 eV.", "The transition across r²SCAN's least direct gap, at a point near k = (0, 0, 0.8), is weak: its Kane energy 2|p|²/m is 0.03 eV, as a mean over polarisations (0.00 across c and 0.10 along c). The first transition at that point whose mean Kane energy is 1 eV or more lies 1.34 eV higher.", "The polarisations' onsets lie close together: their spread, from where one reaches 1 per μm to where all do, is 0.04 eV.", "Up to 11 eV, the mean ε₂, smoothed, has peaks of 0.82 at 4.5 eV and 10 at 7.3 eV."]}, "run_times": {"this_property": ["HSE06 single point with band energies (34 atoms, 2×2×2 k-mesh, bands at 2 k-points): 36 s on 16 vCPUs (AMD EPYC).", "r²SCAN single point with independent-particle optics, 2 runs (34 atoms, 3×3×3 k-mesh): 71 s (1 k-point for the optics, 65 empty bands) and 8.6 min (143 empty bands) on 4 vCPUs (AMD EPYC).", "Together these used 49 vCPU-minutes."]}}